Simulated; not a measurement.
{"formula": "Na3Ag(NO3)4", "space_group": "R32", "property": "band gap", "method": {"name": "HSE06, without phonons or spin–orbit coupling, but for the values that name the coupling", "program": "dft", "known_error": "In our tests on crystals other than halides to which it gave 4 to 6 eV, HSE06 missed 14 measured band gaps by 0.4 eV on average, nearly always too narrow, and 28 edges of absorption by as much, either way."}, "notes": ["HSE06's band edges were sought on its k-mesh, at points where the ground state's bands lie at or near their edges, and where its own levels pointed to a narrower gap. So a place that symmetry doesn't fix is usually taken from those bands, and is only rough.", "Coordinates of k are in the reciprocal axes of the conventional cell."], "structure": {"cell": {"a": 10.232, "c": 8.38}, "sites": [["Na", "9d", 0.5214, 0, 0], ["Ag", "3a", 0, 0, 0], ["N", "3b", 0, 0, 0.5], ["N", "9e", 0.478, 0, 0.5], ["O", "9e", 0.5997, 0, 0.5], ["O", "9e", 0.8778, 0, 0.5], ["O", "18f", 0.0219, 0.2109, 0.8272]], "relaxed_in": "r²SCAN", "starting_structure": "a calculated one from the Alexandria database"}, "values": {"band_gap_eV": 4.24, "gap_type": "indirect, but nearly direct", "valence_top_at": "zone-boundary point k = (0.5, 0.5, 0)", "conduction_bottom_at": "zone-boundary point k = (0, 1, 0.5)", "least_direct_gap_eV": 4.25, "least_direct_gap_at": "near k = (0, 1, 0.38)", "band_gap_with_spin_orbit_eV": 4.17}, "ground_state": {"method": "r²SCAN", "program": "dft", "energy_above_hull_meV_per_atom": 9, "band_gap_eV": 2.8, "magnetic_order": "none"}, "notes_on_the_results": {"notes": ["The gap with spin–orbit coupling is HSE06's, less the 0.07 eV that the coupling takes from the gap in r²SCAN on this structure."]}, "run_times": {"this_property": ["HSE06 single point with band energies (20 atoms, 54 k-points, bands at 4 k-points): 45 s on 16 vCPUs (Intel Xeon).", "r²SCAN+SOC single point with band energies (20 atoms, 54 k-points, with a search for the band edges over many further k-points): 42 s on 16 vCPUs (Intel Xeon).", "Together these used 23 vCPU-minutes.", "Of these, the runs added for a study of the band edges with spin–orbit coupling (methods run: r²SCAN+SOC) used 11 vCPU-minutes.", "A calculation may also rest on runs that weren't added for it."]}}